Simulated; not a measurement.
{"formula": "CdSiAs2", "space_group": "I-42d", "property": "the electronic and static permittivities, Born charges and optical vibrations at Γ", "method": {"name": "the dielectric response, starting from the crystal as relaxed in r²SCAN", "program": "our DFT code", "run_in": "r²SCAN", "as_run": ["Our DFT code calculated the response to a field and the vibrations at Γ by perturbation theory in r²SCAN, for the relaxed crystal. The k-mesh may be coarse for the vibrations. It wasn't refined further, since a small error in their forces would change the static permittivity by under 4%."], "by_quantity": ["birefringence: r²SCAN, of the electrons alone, at long wavelengths; in size", "refractive index: r²SCAN, of the electrons alone, at long wavelengths"], "in_general": "Perturbation theory gives the electronic permittivity and, except in most magnets, the Born charges. Where it can't take the ground state's functional, another stands in. Harmonic vibrations give the ions' part. Against measurements, r²SCAN's electronic permittivity was typically 5% off (HSE06's 2%), at worst 31% high or 66% low, and the top frequency 3%. Across 120 crystals, r²SCAN's static permittivity was typically 4% off below 20, and 21% above. Our DFT code gives the electrons' response and force constants. A repeat uses VASP. Our own scripts take slopes where runs give only forces or Berry phases, impose symmetry and sum rules, find the modes, and apply Gonze and Lee's formulas.", "caveats": ["In our tests r²SCAN's ε∞ was 7% above measurement in GaAs, but 29% in Cu₂O, whose band edge has d states."]}, "notes": ["Our DFT code calculated the response to a field and the vibrations at Γ by perturbation theory in r²SCAN, for the relaxed crystal. The k-mesh may be coarse for the vibrations. It wasn't refined further, since a small error in their forces would change the static permittivity by under 4%."], "caution": "Some of these results are doubtful; see the notes after them.", "structure": {"cell": {"a": 5.918, "c": 10.934}, "sites": [["Cd", "4a", 0, 0, 0], ["Si", "4b", 0, 0, 0.5], ["As", "8d", 0.2905, 0.25, 0.125]], "relaxed_in": "r²SCAN", "starting_structure": "a calculated one from the Materials Project"}, "values": {"electronic_permittivity": 11.43, "static_permittivity": 13.9, "refractive_index": 3.381, "birefringence": 0.014, "lowest_optical_vibration_at_Γ_in_cm⁻¹": 51, "highest_vibration_at_Γ_without_the_longitudinal_shift_in_cm⁻¹": 386, "highest_vibration_at_Γ_with_the_longitudinal_shift_in_cm⁻¹": 399}, "notes_on_the_results": {"notes": ["Electronic permittivity ε∞, with the ions held: 11.46 in the plane of a and b and 11.37 along c, with a mean of 11.43. Well below the gap and above the vibrations, the mean gives a refractive index of 3.381, and the birefringence is 0.014, with the lower index for a field along c. In r²SCAN, whose gaps are usually too narrow, the least direct gap is only 1.09 eV, so the index and the figures that follow from it may be too large. In our tests r²SCAN's ε∞ was 7% above measurement in GaAs, but 29% in Cu₂O, whose band edge has d states.", "Born charges in e, as means over directions: Cd +2.18 (principal values +1.82, +2.36 and +2.36), Si +2.02, As −2.10 (principal values −2.31, −2.15 and −1.84).", "Static permittivity, with the ions free and the cell held: 14.1 in the plane of a and b and 13.5 along c, with a mean of 13.9. Of the 2.48 that the ions add to the mean, 0.54 comes from the vibration at 386 cm⁻¹ (kinetic energy 80% Si and 20% As), 0.51 from that at 116 cm⁻¹ (51% As, 33% Cd and 16% Si) and 0.43 from that at 179 cm⁻¹ (59% As and 32% Cd). The lowest vibration that adds 0.1 or more is at 83 cm⁻¹ (43% Cd, 39% As and 18% Si), and adds 0.16. The polar vibrations' mean frequency, weighted by what each adds and taken over inverse squares, is 161 cm⁻¹. That leaves out those under 83 cm⁻¹, which together add only 0.09.", "Optical vibrations at Γ, without the longitudinal shift, in cm⁻¹: 51* (×2), 77, 83*, 116* (×2), 179* (×2), 183, 193* (×2), 194, 200*, 214, 220, 367*, 367* (×2), 380, 386* (×2). Those marked * are infrared-active. The lowest one's kinetic energy is 64% Cd and 34% As, and the highest one's 80% Si and 20% As. With the field that a long polar wave brings, the highest frequency in any direction is 399 cm⁻¹."], "on_the_method": {"caveats": ["In r²SCAN, whose gaps are usually too narrow, the least direct gap is only 1.09 eV, so the index and the figures that follow from it may be too large."]}}, "run_times": {"this_calculation": ["Our DFT code, r²SCAN DFPT Γ-point phonons, permittivity and Born charges with their ground state (8 atoms, 147 k-points, 256-point k-mesh for the field's response in a reduced basis): 6.3 min on 16 vCPUs (Intel Xeon).", "Our DFT code, r²SCAN DFPT permittivity and Born charges with their ground state (8 atoms, 432 k-points, 1,344-point non-uniform k-mesh for the field's response in a reduced basis): 22 min on 16 vCPUs (Intel Xeon).", "Together these used 7.5 vCPU-hours."]}}